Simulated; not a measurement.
{"formula": "CaAlF5", "space_group": "P2_1/c", "property": "lattice thermal conductivity", "of": {"temperature_K": 600}, "method": {"name": "the phonons' Boltzmann equation with three-phonon, four-phonon and isotope scattering, and wave-like tunnelling between branches, on forces from r²SCAN", "program": "The DFT code, phono3py 4.13 and FourPhonon 1.3, with our own scripts for the force constants", "known_error": "In our tests near 300 K, some in PBEsol, crystals that were too anharmonic for this method or had imaginary modes came out at 0.3 to 4 times the measured value."}, "notes": ["The crystal is taken as perfectly ordered, and any mixing of its elements on one kind of site, as in a solid solution, would usually lower the conductivity, and greatly if their masses differ widely.", "An element's sites are numbered in the order in which the structure lists them.", "Wavevectors q are in the reciprocal axes of the conventional cell.", "The remaining notes are on the crystal's structure and ground state.", "The gap of a halide in r²SCAN is typically 25 to 35% too narrow, by our tests."], "caution": "Some of these results are doubtful; see the notes after them.", "values": {"conductivity_W_per_m_K": null}, "structure": {"cell": {"a": 5.334, "b": 9.83, "c": 7.305, "beta": 109.8}, "sites": [["Ca", "4e", 0.0297, 0.0199, 0.2552], ["Al", "4e", 0.3952, 0.247, 0.5996], ["F", "4e", 0.1182, 0.1265, 0.5562], ["F", "4e", 0.1518, 0.1184, 0.0089], ["F", "4e", 0.3418, 0.6383, 0.3616], ["F", "4e", 0.3634, 0.212, 0.341], ["F", "4e", 0.3879, 0.6092, 0.8159]], "relaxed_in": "r²SCAN", "starting_structure": "a calculated one from the Materials Project"}, "ground_state": {"method": "r²SCAN", "program": "dft", "energy_above_hull_meV_per_atom": 7, "magnetic_order": "none"}, "notes_on_the_results": {"notes": ["The conductivity isn't settled, since at 600 K the calculated widths of its phonons are on average 9.3% of their frequencies, and we trust this perturbation theory only up to 8%. Without four-phonon scattering, whose calculated rates are unsure once they are so high, the mean width would be 5.5%. The fitted force constants give no imaginary phonon.", "The solution itself came to 1.86 W/(m K), as a mean over directions. That and the figures below may be far off, and count as no values. In our tests, crystals that were too anharmonic mostly came out at 0.4 to 0.9 times their measured conductivities, but CuI at 4 times. The force constants were fitted to the forces in 70 randomly displaced supercells, with Born charges found by perturbation theory with r²SCAN.", "By direction, the solution came to 1.55 W/(m K) along a, 1.66 along b and 2.45 along c, and its principal values are 1.45, 1.66 and 2.45. The lowest lies 2° from the normal to b and c.", "The heat capacity is 3.02 MJ/(m³ K). In displacements as large as classical thermal motion's, the cubic forces are 23% of the harmonic ones. The strongest bonds set that figure, which says little of a loosely held atom. Over all the modes, most of which carry little heat, the phonons' widths are on average 9.3% of their frequencies, and would be 5.5% without four-phonon scattering. Four-phonon collisions make 26% of the scattering of those that carry the heat.", "Half of the heat is carried by phonons below 83 cm⁻¹, and nine tenths below 472, in a spectrum that reaches 764. Half is carried by free paths of over 2.0 nm, in modes that hold 1.5% of the heat capacity. Half is carried by phonons that are faster than 2.7 km/s, and half by those that live longer than 0.83 ps. These medians follow whichever modes still carry the heat, so more scattering can raise them.", "By frequency, in steps of 100 cm⁻¹ from zero, the shares of the heat are 54, 15, 9, 7, 7 and 4%, with 4% above 600. By branch, counted from the lowest at each wavevector, the first 6 carry 26, 15, 5, 3, 1 and 1%, and the other 78 together 48%.", "These are the 8 modes with the largest shares of the heat on this mesh of 225 wavevectors, each with its number of equivalent wavevectors, its frequency, speed and lifetime, and their joint share: branch 2 at q = (1/9, 1/5, 0), ×4, 32 cm⁻¹, 3.5 km/s, 9.1 ps, 3.4%; branch 1 at q = (1/9, 1/5, 0), ×4, 24 cm⁻¹, 2.5 km/s, 17 ps, 3.2%; branch 1 at q = (0, 1/5, 0), ×2, 27 cm⁻¹, 3.9 km/s, 13 ps, 3.2%; branch 1 at q = (0, 0, 1/5), ×2, 29 cm⁻¹, 3.4 km/s, 9.4 ps, 2.6%; branch 1 at q = (0, 1/5, 1/5), ×4, 37 cm⁻¹, 3.4 km/s, 5.2 ps, 2.2%; branch 1 at q = (1/9, 0, 0), ×2, 17 cm⁻¹, 2.3 km/s, 22 ps, 2.1%; branch 3 at q = (0, 1/5, 0), ×2, 41 cm⁻¹, 5.7 km/s, 3.8 ps, 2.0%; branch 1 at q = (1/9, 0, −1/5), ×2, 29 cm⁻¹, 3.3 km/s, 7.9 ps, 1.9%. The modes nearest Γ also stand for the longer waves that the mesh misses, so their shares, and those of the lowest frequencies, depend on the mesh. The four-phonon rates are sampled at random, so the lifetime and share of a mode that is scattered mostly that way can be far off.", "It would be 25% higher without four-phonon scattering, the same with one isotope of each element, and the same by relaxation times, which treat every collision as resisting the flow. Tunnelling between modes gives 49% of it, or 0.91 W/(m K), which is left out of the shares of the heat above. Our own correction for the longest sound waves, which phono3py's mesh samples poorly, gives 6% of the conductivity. In grains of 100 nm, whose walls scatter every phonon, it is 1.76 W/(m K), or 95% as much. Of the heat in those grains, tunnelling aside, half is carried below 101 cm⁻¹ and nine tenths below 482, and the lowest three branches carry 41%. With the bulk crystal's tunnelling, the conductivity within such a grain is 1.46 W/(m K) along a, 1.54 along b and 2.39 along c. Tunnelling isn't calculated again for the mean values without four-phonon scattering, with one isotope of each element and in grains, but is held at 0.91 W/(m K).", "By the fitted force constants, the lowest optical mode at Γ is 60 cm⁻¹, with 96% of its kinetic energy on F (32% on F5 and 31% on F3); and the lowest mode of the waves that double the cell, at q = (0, 1/2, 0), is 56 cm⁻¹, with 92% of its kinetic energy on F (32% on F5 and 30% on F3).", "At 600 K its phonons are strongly damped. Heat then also shifts their frequencies, which is left out, and can change the value by a third or more.", "A separate calculation of its harmonic spectrum, by frozen waves, found no imaginary mode at its own wavevectors."]}, "run_times": {"this_property": ["Drawing of randomly displaced supercells: 3 s on 4 vCPUs (Intel Xeon).", "r²SCAN single point, 74 runs: from 8 s (84 atoms, 3 k-points) to 38 s (140 atoms, 6 k-points) on 16 vCPUs (AMD EPYC), summing to 23 min.", "r²SCAN DFPT permittivity and Born charges with their ground state (28 atoms, 36 k-points, further k-points of its own for the field's response): 22 s on 16 vCPUs (AMD EPYC).", "phono3py and FourPhonon, phonon Boltzmann transport with three-phonon scattering and randomly sampled four-phonon processes, after a fit of force constants to given forces (28 atoms, 225 three-phonon q-points): 9.6 min on 16 vCPUs (AMD EPYC).", "Together these used 8.7 vCPU-hours."]}}